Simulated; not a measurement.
{"formula": "Ag3Al5", "space_group": "Amm2", "property": "relaxed structure and formation energy", "method": {"name": "r²SCAN", "program": "dft", "known_error": "On alloys and other crystals with few anions or none in our tests, it missed measured formation enthalpies by 0.05 eV per atom and volumes by 1.5% on average. Its competing phases and elements may have used any of our builds. Put on one zero, their energies agreed within 0.13 meV per atom in nine of ten, but about one magnetic run in fifty ended in another state."}, "notes": ["A learned potential took the relaxation's first steps, and DFT finished it. No distortion of lower symmetry was looked for, except any that an order of spins or orbitals brings, so the crystal may be unstable against one.", "The hull is built from a list of measured and predicted phases of these elements, in the same method. Most of those were relaxed by a learned potential and then loosely by DFT, which in a few left the potential's cell as it was.", "In our tests the cohesive energies of 22 transition metals missed by 0.4 eV per atom on average, and a compound carries its elements' errors in proportion.", "The states at the Fermi level are averaged over about 0.1 eV.", "A label such as Ag1 counts that element's sites, in the structure's order.", "The formation energy is relative to fcc Ag and fcc Al."], "caution": "Some of these results are doubtful; see the notes after them.", "values": {"formation_energy_eV_per_atom": 0.006, "energy_above_hull_meV_per_atom": 38, "cohesive_energy_eV_per_atom": 3.32, "band_gap_eV": 0.0, "states_at_fermi_level_per_eV_per_atom": 0.31, "unenhanced_sommerfeld_coefficient_mJ_per_K2_per_mol_of_atoms": 0.74, "density_g_per_cm3": 5.81, "volume_Å3_per_atom": 16.39, "magnetic_order": "none", "dimensions_of_bonding": 3, "is_polar": true, "nearest_neighbours_Å": {"Ag–Al": 2.71, "Al–Al": 2.74}, "neighbours": {"Ag1": "6 Al (1 at 2.71, 4 at 2.80 and 1 at 2.84 Å) and 6 Ag (4 at 2.93 and 2 at 2.96 Å) [cuboctahedron]", "Ag2": "8 Al at 2.76 to 2.86 Å and 4 Ag (2 at 2.93 and 2 at 2.96 Å) [cuboctahedron]", "Al1": "5 Ag (1 at 2.71 and 4 at 2.80 Å) and 7 Al (1 at 2.84, 4 at 2.85 and 2 at 2.96 Å) [cuboctahedron]", "Al2": "8 Al at 2.74 to 2.96 Å and 4 Ag at 2.86 Å [cuboctahedron]", "Al3": "7 Al (1 at 2.74, 4 at 2.86 and 2 at 2.96 Å) and 5 Ag (1 at 2.84 and 4 at 2.85 Å) [cuboctahedron]", "Al4": "4 Ag (1 at 2.76 and 3 at 2.80 Å) and 8 Al at 2.81 to 2.96 Å [cuboctahedron]"}, "lowest_mixture_of_other_formulas": [{"formula": "AgAl", "space_group": "Pmmn", "share_of_atoms": 0.75, "formation_energy_eV_per_atom": -0.043, "structure_is_from": "Alexandria"}, {"formula": "Al", "share_of_atoms": 0.25}], "energy_above_that_mixture_meV_per_atom": 38}, "structure": {"cell": {"a": 2.957, "b": 7.977, "c": 11.122}, "sites": [["Ag", "2a", 0, 0, 0], ["Ag", "4e", 0.5, 0.2445, 0.3653], ["Al", "2a", 0, 0, 0.2437], ["Al", "2a", 0, 0, 0.4987], ["Al", "2a", 0, 0, 0.745], ["Al", "4e", 0.5, 0.2502, 0.6173]], "relaxed_in": "r²SCAN", "before_relaxation": {"source": "a calculated one from the Alexandria database", "space_group": "Amm2", "cell": {"a": 3.084, "b": 7.931, "c": 11.092}, "sites": [["Ag", "2a", 0, 0, 0], ["Ag", "4e", 0.5, 0.2451, 0.3621], ["Al", "2a", 0, 0, 0.2433], ["Al", "2a", 0, 0, 0.498], ["Al", "2a", 0, 0, 0.7437], ["Al", "4e", 0.5, 0.248, 0.6144]]}}, "notes_on_the_results": {"notes": ["Another structure of this formula, one from Alexandria in space group Cm, lies 27 meV per atom below the crystal. That structure has a formation energy of −0.021 eV per atom and 16.3 Å³ per atom, and is listed with 8 atoms in its primitive cell. On its own mesh of k-points, that structure's gap is zero in r²SCAN.", "No lower state came from starting with parallel spins."]}, "run_times": {"relaxation_and_ground_state": ["The learned potential PET-MAD, first guess at the structure, which DFT may not use (8 atoms): 14 s on 4 vCPUs (AMD EPYC).", "r²SCAN single point, 5 runs (8 atoms): from 10 s (288 k-points, light settings) to 26 s (720 k-points) on 4 vCPUs (Intel Xeon), summing to 1.7 min.", "r²SCAN relaxation, 2 runs (8 atoms): 7 s (720 k-points, 6 steps) and 21 s (336 k-points, 8 steps) on 16 vCPUs.", "r²SCAN single point with band energies (8 atoms, 336 k-points, bands at 258 k-points): 5 s on 16 vCPUs (AMD EPYC).", "Together these used 17 vCPU-minutes."]}}